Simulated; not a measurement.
{"formula": "Mg14HfSn", "space_group": "Amm2", "property": "relaxed structure and formation energy", "method": {"name": "r²SCAN", "program": "dft", "known_error": "On alloys and other crystals with few anions or none in our tests, it missed measured formation enthalpies by 0.05 eV per atom and volumes by 1.5% on average. Its competing phases and elements may have used any of our builds. Put on one zero, their energies agreed within 0.13 meV per atom in nine of ten, but about one magnetic run in fifty ended in another state."}, "notes": ["A learned potential took the relaxation's first steps, and DFT finished it. No distortion of lower symmetry was looked for, except any that an order of spins or orbitals brings, so the crystal may be unstable against one.", "The values with spin–orbit coupling rest on a further run, with no atom moved. All the others leave it out.", "The hull is built from a list of measured and predicted phases of these elements, in the same method. Most of those were relaxed by a learned potential and then loosely by DFT, which in a few left the potential's cell as it was.", "In our tests the cohesive energies of 22 transition metals missed by 0.4 eV per atom on average, and a compound carries its elements' errors in proportion.", "The states at the Fermi level are averaged over about 0.1 eV.", "A label such as Mg1 counts that element's sites, in the structure's order.", "The formation energy is relative to hcp Mg, hcp Hf and grey Sn.", "The relaxed crystal is itself among the listed phases, one from the Materials Project.", "r²SCAN puts grey tin, the reference for Sn, about 0.1 eV per atom too far below white tin, the metal (against the real difference in Mehl et al., arXiv:2010.07168). So a metal's formation energy can be about 0.1 eV too high for each Sn atom, as our fit to measured intermetallics also finds, with a wide scatter. That changes its energy above the hull only where elemental Sn is a competing phase."], "caution": "Some of these results are doubtful; see the notes after them.", "structure": {"cell": {"a": 10.329, "b": 6.205, "c": 11.106}, "sites": [["Mg", "2a", 0, 0, 0], ["Mg", "2a", 0, 0, 0.4998], ["Mg", "4c", 0.251, 0, 0.1628], ["Mg", "4c", 0.2501, 0, 0.6605], ["Mg", "4d", 0, 0.2506, 0.7498], ["Mg", "4e", 0.5, 0.2481, 0.7504], ["Mg", "8f", 0.25, 0.2451, 0.4129], ["Hf", "2b", 0.5, 0, 0.5016], ["Sn", "2b", 0.5, 0, 0.9987]], "relaxed_in": "r²SCAN", "before_relaxation": {"source": "a calculated one from the Alexandria database", "space_group": "Amm2", "cell": {"a": 10.386, "b": 6.237, "c": 11.17}, "sites": [["Mg", "2a", 0, 0, 0], ["Mg", "2a", 0, 0, 0.4997], ["Mg", "4c", 0.2505, 0, 0.1635], ["Mg", "4c", 0.2517, 0, 0.6599], ["Mg", "4d", 0, 0.2499, 0.7501], ["Mg", "4e", 0.5, 0.2483, 0.7496], ["Mg", "8f", 0.2509, 0.2448, 0.4128], ["Hf", "2b", 0.5, 0, 0.5], ["Sn", "2b", 0.5, 0, 0.9993]]}}, "values": {"formation_energy_eV_per_atom": -0.001, "energy_above_hull_meV_per_atom": 62, "cohesive_energy_eV_per_atom": 2.1, "band_gap_eV": 0.0, "states_at_fermi_level_per_eV_per_atom": 0.43, "unenhanced_sommerfeld_coefficient_mJ_per_K2_per_mol_of_atoms": 1.0, "density_g_per_cm3": 2.97, "volume_Å3_per_atom": 22.24, "magnetic_order": "none", "formation_energy_with_spin_orbit_eV_per_atom": -0.001, "band_gap_with_spin_orbit_eV": 0.0, "states_at_fermi_level_with_spin_orbit_per_eV_per_atom": 0.43, "dimensions_of_bonding": 3, "is_polar": true, "nearest_neighbours_Å": {"Mg–Mg": 3.04, "Hf–Sn": 3.1}, "neighbours": {"Mg1, Mg2 and Mg5": "12 Mg at 3.09 to 3.18 Å [anticuboctahedron]", "Mg3": "11 Mg at 3.10 to 3.19 Å and 1 Sn at 3.15 Å [anticuboctahedron]", "Mg4": "11 Mg at 3.10 to 3.22 Å and 1 Hf at 3.13 Å [anticuboctahedron]", "Mg6": "8 Mg at 3.08 to 3.17 Å, 2 Sn at 3.16 and 3.20 Å and 2 Hf at 3.16 and 3.20 Å [anticuboctahedron]", "Mg7": "10 Mg at 3.04 to 3.22 Å, 1 Hf at 3.15 Å and 1 Sn at 3.17 Å [anticuboctahedron]", "Hf": "2 Sn at 3.10 Å and 10 Mg at 3.13 to 3.20 Å", "Sn": "2 Hf at 3.10 Å and 10 Mg at 3.15 to 3.20 Å [anticuboctahedron]"}, "lowest_mixture_of_other_formulas": [{"formula": "Mg", "share_of_atoms": 0.825}, {"formula": "Hf5Sn3", "space_group": "P6_3/mcm", "share_of_atoms": 0.1, "formation_energy_eV_per_atom": -0.433, "structure_is_from": "the Materials Project"}, {"formula": "Mg2Sn", "space_group": "Fm-3m", "share_of_atoms": 0.075, "formation_energy_eV_per_atom": -0.26, "structure_is_from": "the Materials Project"}], "energy_above_that_mixture_meV_per_atom": 62}, "notes_on_the_results": {"notes": ["Learned potentials relaxed some other structures of this formula and put them higher, and DFT didn't calculate them, so one may still be lower. The nearest is in space group P-6m2, and is estimated to lie about 15 meV per atom higher.", "No lower state came from starting with parallel or opposed spins."]}, "run_times": {"relaxation_and_ground_state": ["The learned potential PET-MAD, first guess at the structure, which DFT may not use (16 atoms): 14 s on 4 vCPUs (AMD EPYC).", "r²SCAN single point, 4 runs (16 atoms): from 19 s (108 k-points, light settings) to 25 s (32 k-points, spin-polarised) on 4 vCPUs (Intel Xeon), summing to 86 s.", "r²SCAN single point, 8 runs: from 10 s (16 atoms, 108 k-points, spin-polarised, light settings) to 62 s (32 atoms, 54 k-points, spin-polarised, light settings) on 16 vCPUs, summing to 3.9 min.", "r²SCAN relaxation, 2 runs (16 atoms, 4 steps): 13 s (108 k-points) and 2.9 min (648 k-points) on 16 vCPUs.", "r²SCAN single point with band energies (16 atoms, 120 k-points, bands at 134 k-points): 17 s on 16 vCPUs (AMD EPYC).", "r²SCAN single point with density of states (16 atoms, 75 k-points, 600-point k-mesh for the density of states): 22 s on 16 vCPUs (Intel Xeon).", "r²SCAN+SOC single point with density of states (16 atoms, 75 k-points, 600-point k-mesh for the density of states): 76 s on 16 vCPUs (Intel Xeon).", "Together these used 2.5 vCPU-hours."]}}